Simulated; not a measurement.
{"film": "NiSi", "face": "NiSi(111)", "precursor": "NiCp2", "co_reactants": ["SiCl4", "H2"], "abbreviations": {"CpH": "cyclopentadiene, C5H6", "Cp": "cyclopentadienyl, C5H5"}, "about": "A calculated cycle of thermal atomic layer deposition (ALD), in growth on one face of the film itself, so it says nothing of nucleation on another material. Its values are calculated, and use a measurement only where they say so. The precursor and the process may never have been tried, and volatility wasn't calculated. * marks an adsorbed species, (g) a gas and (s) a solid. Formulas show which atoms are joined, and no multiple bonds.", "caveat": "In rev-vdW-DF2's tests of this slab with Cl, CO and an adatom, a finer k-mesh than the energies' moved an energy of adsorption by up to 0.01 eV (0.8%), a wider cell (where the site was the same) by 0.009 eV (0.7%), and more held layers by 0.03 eV (2.3%), where the percentages are of those energies' mean size.", "series": ["Thermal ALD on NiSi(111) with SiCl4 and then H2, in which the metal's precursor changes", "Thermal ALD on NiSi(111) from NiCp2, in which the co-reactant changes", "Thermal ALD from NiCp2 and SiCl4 and then H2, in which the film or its face changes"], "conditions": "NiCp2 at 10 Pa for 2 s, then SiCl4 at 100 Pa for 10 s, then H2 at 100 Pa for 10 s, each followed by 5 s in vacuum.", "method": {"slab": "The slab was cut from the crystal at rev-vdW-DF2's lattice (a = 5.156, b = 3.364, c = 5.600 Å), and is 8.2 Å thick, with its lowest 57% of atoms held and Ni and Si outermost. In rev-vdW-DF2 it had the lowest surface energy, by only 1 to 3%, of 39 endings of 9 low-index faces that aren't polar, each in its smallest cell, at chemical potentials midway between those of the film's equilibria with its two neighbouring solids.", "dft": "Plane-wave PAW DFT in our DFT code. Each adsorbed fragment and each step was calculated alone on a slab about 11 to 14 Å wide. Learned potentials proposed poses and paths, and rev-vdW-DF2 gave the structures and the adsorbates' harmonic vibrations. r²SCAN+rVV10, optB88-vdW and RPBE are single points on those. optB88-vdW is close kin to rev-vdW-DF2, so their agreement shows little. RPBE has no dispersion, and can leave a molecule unbound on those structures, which acts as a false barrier to its landing, so its kinetics means little for bulky precursors.", "network": "The steps were listed by rule: the loss of each ligand, the scissions of small fragments, chosen transfers of H and of ligands, and the ways to volatile products. A step outside that list may be faster. A metal complex or silane that any of our cycles doses is taken only in the pose in which it lands, even where a step makes it on the face. Some have a form that is lower by 0.2 to about 2 eV, so such a step can be far too slow. A larger ligand breaks down only by the one or two routes that a rough search with the learned potential PET-MAD found easiest, and takes H in one order. That choice matters: for one Ru precursor, adding other cycles' carbon fragments cut the growth 7 to 600 times, and the precursor's own deposition thousands of times.", "rates": "Harmonic transition-state theory, on the adsorbates' own modes less a saddle's lowest, with those under 50 cm⁻¹ raised to that, and ideal gases with their full entropy. There's no tunnelling, and equivalent paths count once. Diffusion and a molecule's landing in its adsorbed state are assumed to have no barrier. An atom joins or leaves a solid, with no barrier, as a bare adatom. On a flat face a lone one usually lies well above the solid, so the last ligand may leave more easily at a real step or island. A metal atom can also do so with one of the face's O, as at a kink, and in a further run with one halogen. Either can give etching, which may or may not be real. Where DFT's layers of a compound film's own elements, or of Al or Zn, gather into islands, atoms also pass straight between those and the solids, which can speed etching as well as growth, though a step's values are a lone adatom's. Other atoms first have to leave theirs.", "simulation": "Our own mean-field rate equations, with 15 sites a nm² and nothing fitted to measurements, ran from the clean face for up to 100 cycles. Residues can go on building up for thousands, so even a growth that isn't marked as still changing may later fall, or stop. By-products never return, one with a metal, Si or B but no C or H leaves no faster than its vapour pressure in that functional allows (where it isn't also a reactant, and the calculated solids and 100 Pa of O2 can make it up; RPBE's is often many powers of ten above the others', and can give false etching), and the face keeps its structure. In a cycle, residues stay on top and block the face, and a solid that their chemical potentials favour is only noted. The precursor was also run by itself, on the steps that all its cycles on this face share, and once more with its metal's carbides, nitrides, oxides and phosphides free to grow and one atomic layer of the film within reach. Any carbon of its own can also become graphite, with no barrier, in a third such run, and in no other. In those three its own O, and its N except on a nitride, are crowded as its other fragments are. No other solid has a surface of its own, so the model can miss the growth of an oxide that ends a real window. The cycles ended sooner only where they repeated exactly, or were very slow to integrate. Any others are marked as still changing if their deposit varied by over 5% plus 0.005 atoms a nm² in the last 30, unless they swing. A swing's mean can depend on the time steps. The metal and each calculated compound of the film's two elements can grow, with no barrier to nucleation or to mixing, though a bare metal atom reaches a compound only through its pure solid, and one atomic layer of the earlier film can react in each cycle, or in the whole of a reactant's run by itself. Many windows rest on that depth. Si or B that nothing takes up stays adsorbed, so its dose limits itself by assumption. Bare foreign adatoms that are under 1e-20 a site name no solid, unless the face also holds islands of them, or bare carbon chains.", "crowding": "A fragment's binding weakens as in DFT's layers of it, or of one with the same two or more atoms other than H, and steeply beyond the densest, which a small cell can make too sharp for a large ligand. Any other, and NH3, is raised by the layer's spreading pressure times its van der Waals footprint, and if it's volatile by at most its binding. Any attraction in DFT's layers is left out, unless single atoms gather into islands. A gas with a calculated vapour pressure counts as volatile above 1e-4 Pa, a sharp switch that can itself start or stop the growth. Only this cycle's own layers lend their curves, so another cycle on this face may crowd the same fragment differently. A molecule that may lie on top of the layer takes almost no room, so one that evaporates slowly can pile up past a layer. A metal complex's saddle is raised as its reactants are, and any other by the mean of its two sides. There are no hydrogen bonds between unlike species, so NH3 and H2O are hindered too much. In 5678 of our rev-vdW-DF2 calculations of a fragment or a saddle in a layer of another, made after this rule was chosen, the mean rise was 0.52 eV, and 0.80 eV by this rule, whose mean error was 0.50 eV (77% of the rises' mean size). 40% of those layers were of O, CO, Cl or F, and 75% on pure metals. A full layer can jam, since a step's products need their whole size in it, which can give a false lack of growth. Growth can be very sensitive to those sizes: making one residue 7% smaller cut one cycle's a hundredfold, and giving fragments that differ only in H their own sizes, in place of one, moved some onsets by over 200 K, in several functionals alike. The model also assumes that H crowds only H, that bare metal atoms crowd only each other, that a co-reactant's own O, N, halogen, Si, B, Al or Zn species crowd only each other (but for O beside a halide or oxide precursor), and that all the rest crowd each other. In DFT's layers those groups do crowd each other. The assumption stands in for a real layer's defects and for reactions on top of it, so the groups' amounts can add up to more than a real face holds. One further run has a single group. Where a layer was calculated in two cells, and its lone fragment binds more strongly in the wider one than in the narrower, that gain is left out, as is any smaller repulsion."}, "checks_against_measurements": ["This model missed our pass mark against published processes (70% of each outcome right, and temperatures within 50 K, better than guessing their median and 75% in order). So did an earlier version, whose cases guided its changes. It ran at its own doses, on flat faces, and is fitted to no case, but wasn't built blind to any. Growth counted, self-limited or not, at any temperature that the paper tried, unless one foreign solid stayed favoured. The figures are rev-vdW-DF2's. Its new cases are too few for a pass. Of 6 processes that grew the metal, it grew it in 3, but all of those are just old cases with one more dose. In 6 that grew an oxide or a nitride, it grew no metal, but nothing else either. For 7 precursors, its temperatures of decomposition were a mean 219 K from the published ones (42% of the absolute temperature; +162 K with its sign), or 120 K (23%; +40 K) if their carbon can become graphite, against 85 K for guessing their median. Many of the published ones are only upper bounds, and one is disputed. On the old cases, which are no test of the changes, it grew the metal in 19 of the 24 that did (RPBE in 4, and rev-vdW-DF2 in 2 if every adsorbate crowds every other), and wrongly in 3 of the 11 that didn't. It was off by 78 K (16%; +58 K) in 18 lowest reported temperatures of growth, against 47 K for guessing, and by 267 K (50%; +255 K) in 8 of decomposition, or 126 K (24%; +37 K) with graphite, against 86 K. Temperatures outside 50 to 650 °C count as those ends, and without graphite 9 of the 15 precursors didn't decompose below 650 °C. Most of the processes that grew the metal burn the ligands of Ru, Rh or Ir, and none confirms the model's growth from a chloride, or of a silicide or an aluminide.", "Against the tabulated enthalpies of 26 whole reactions of 12 precursors (halides, carbonyls and RuO₄), for each molecule of precursor, the mean absolute error was 1.57 eV (47% of the mean size) in rev-vdW-DF2, 1.59 (47%) in r²SCAN+rVV10, 1.94 (57%) in optB88-vdW and 1.76 (52%) in RPBE. Every one was too far uphill in every method, so the methods' spread doesn't show this error. VASP repeated three of them in all but RPBE, and was a further 0.05 to 0.36 eV uphill (2% to 13% of the error). In rev-vdW-DF2, 93 differences between them of over 0.3 eV (5.1 on average) were 15% off, and 95% had the right sign. So rev-vdW-DF2 missed our pass mark (0.5 eV and 15%). For 3 that burn two precursors' ligands, the mean absolute error was 5.53 eV (8.9% of the mean size) in rev-vdW-DF2, 4.46 (7.1%) in r²SCAN+rVV10, 5.67 (9.1%) in optB88-vdW and 4.88 (7.8%) in RPBE. So rev-vdW-DF2 missed our pass mark (the same).", "Against 15 barriers of small molecules on Ru, Rh, Ir and NiAl, derived from measurements (three are those of functionals that match molecular beams, one of them RPBE), the mean absolute error was 0.41 eV (46% of the mean size) in rev-vdW-DF2, 0.50 (55%) in r²SCAN+rVV10, 0.35 (39%) in optB88-vdW and 0.16 (18%) in RPBE. On average rev-vdW-DF2 put the 7 from the gas 0.56 eV (77%) too low, the 5 splittings on the surface 0.29 eV (31%) too low and the 3 recombinations 0.28 eV (22%) too high. In rev-vdW-DF2, 29 differences between them of over 0.2 eV (0.87 on average) were 58% off, and 86% had the right sign. So rev-vdW-DF2 missed our pass mark (0.2 eV and 25%, with differences under 50% off and 85% right in sign). RPBE met it. Trends between faces are barely tested. No measured case had a halogen, a precursor or a large ligand, or was on Mo or a silicide.", "Against 9 binding energies of H, O and small molecules on Ru, Rh and Ir, derived from measurements, the mean absolute error was 0.33 eV (29% of the mean size) in rev-vdW-DF2, 0.49 (43%) in r²SCAN+rVV10, 0.33 (29%) in optB88-vdW and 0.29 (25%) in RPBE. In rev-vdW-DF2, all of them were too strong. RPBE's error is mostly that of NH₃ and two alkanes, which it binds too weakly or not at all. In rev-vdW-DF2, 7 differences between them of over 0.2 eV (0.61 on average) were 25% off, and 100% had the right sign. So rev-vdW-DF2 missed our pass mark (0.2 eV and 25%, with differences under 50% off and 85% right in sign). Trends between faces are barely tested. No measured case had a halogen, a precursor or a large ligand, or was on Mo or a compound."], "this_network": {"fragments": 66, "steps": {"with a saddle": 89, "with no saddle on their lowest proposed path": 1, "dropped, since a fragment of theirs falls apart by itself": 1}, "layers": 14}, "how_steps_are_given": "Each functional's list is the reaction energy and the barrier (electronic, in eV), and log10 of the rate constant per second at 200, 300 and 400 °C. All are for the bare face, and count from reactants that lie apart, so crowding changes them. A rate is the constant times each reactant's coverage, and a landing's is for one site at its dose's pressure. The bonds and the prefactor are rev-vdW-DF2's, and the prefactor goes with the electronic barrier at 300 °C. The lists of fastest steps rank only scissions, chosen transfers and desorption, and not additions or most other reverse steps, which may be faster.", "cycle": {"simulation": "rev-vdW-DF2's at 475 °C", "outcome": "self-limited growth, with solid C favoured", "its last cycle's balance for each Ni atom, to two figures, without traces but with side reactions, which an endless supply of gas can make huge": "NiCp2(g) + 0.8 SiCl4(g) + 4.5 H2(g) → 0.13 Ni3Si2(s) + 0.16 Ni2Si(s) + 0.28 NiSi(s) + 0.8 CpH(g) + 0.097 SiCl2(g) + 2.5 C2H4(g) + 0.45 C2H2(g) + 3 HCl(g)", "route": "One closed route along that cycle's net flows, for one unit of Ni3Si2. Others run beside it, so its net reaction needn't be the balance.", "net": {"reaction": "3 NiCp2(g) + 2 SiCl4(g) + 7 H2(g) → Ni3Si2(s) + 6 CpH(g) + 8 HCl(g)", "electronic energy, and free energy at 200, 300 and 400 °C with each gas at 1 bar, in eV": {"rev-vdW-DF2": [0.59, -0.98, -1.4, -1.79], "r²SCAN+rVV10": [2.11, 0.54, 0.12, -0.27], "optB88-vdW": [1.22, -0.36, -0.78, -1.16], "RPBE": [0.19, -1.39, -1.8, -2.19]}, "agreement": "The functionals disagree on the sign at 300 °C, where they differ by up to 1.92 eV, or 187% of its mean size.", "by_other_methods": {"about": "Enthalpy at 298 K, partly from measurement. The gases and the solid's free atoms are in each method, in Gaussians, with rev-vdW-DF2's vibrations. The atoms condense by their elements' measured enthalpies of sublimation (CRC Handbook, 2000), and a compound forms from its elements in rev-vdW-DF2. It has no spin–orbit coupling, whose lowering of a heavy atom would put deposition further downhill. No rate or simulation uses it. Against the tabulated enthalpies of 12 reductions of gaseous halides and oxides by H₂, the mean absolute error was 0.46 eV (20% of the mean size) in ωB97M-V, 0.55 (23%) in ωB97M(2) and 0.35 (15%) in CCSD(T). So ωB97M-V missed our pass mark (0.5 eV and 15%). On the 26 reactions by which the slabs' methods were checked, the mean absolute error was 0.72 eV (21% of the mean size) in ωB97M-V, 0.85 (25%) in ωB97M(2) and 0.32 (9.4%) in CCSD(T). On the 3 that burn ligands, the mean absolute error was 1.68 eV (2.7% of the mean size) in ωB97M-V, 1.68 (2.7%) in ωB97M(2) and 0.32 (2.1%) in CCSD(T) (on the 1 that gave a value). No scored case had Rh or Ir. The double hybrid ωB97M(2) can break down on Ni and Co complexes: it gives 4.0 eV for Ni(CO)4 → Ni + 4 CO, over twice CCSD(T)'s 1.9. No scored case had Co.", "enthalpy_at_25_°C_eV": {"CCSD(T)": 2.75, "ωB97M-V": 1.19, "ωB97M(2)": 3.84}}}, "doses": [{"dose": "NiCp2", "sum": "3 NiCp2(g) + 2 Si* → Ni3Si2(s) + 3 CpH(g) + 3 cyclo[CCCHCHCH]* + 3/2 H2(g)", "steps": [{"step": "NiCp2(g) → NiCp2*", "times": "3", "rev-vdW-DF2": [-1.91, 0.0, 3.8, 3.7, 3.7], "r²SCAN+rVV10": [-1.77, 0.0, 3.8, 3.7, 3.7], "optB88-vdW": [-1.91, 0.0, 3.8, 3.7, 3.7], "RPBE": [-0.67, 0.0, 3.8, 3.3, 2.6]}, {"step": "NiCp2* → Ni(cyclo[CCHCHCHCH])(Cp)* + H*", "times": "3", "rev-vdW-DF2": [-1.8, 0.97, 4.0, 5.6, 6.7], "r²SCAN+rVV10": [-1.97, 0.92, 4.6, 6.1, 7.1], "optB88-vdW": [-1.86, 0.99, 3.8, 5.4, 6.6], "RPBE": [-1.19, 1.13, 2.3, 4.2, 5.5], "bonds_at_the_saddle": "C–H 1.59 Å", "log10_prefactor": 14.1}, {"step": "Ni(cyclo[CCHCHCHCH])(Cp)* → Ni(Cp)* + cyclo[CCHCHCHCH]*", "times": "3", "rev-vdW-DF2": [-0.51, 0.06, 11.9, 12.0, 12.1], "r²SCAN+rVV10": [-0.65, 0.07, 11.8, 11.9, 12.0], "optB88-vdW": [-0.42, 0.02, 12.3, 12.4, 12.4], "RPBE": [-0.65, 0.0, 12.7, 12.6, 12.6], "bonds_at_the_saddle": "Ni–C 2.81 Å", "log10_prefactor": 12.5}, {"step": "Ni(Cp)* → Ni* + (Cp)*", "times": "3", "rev-vdW-DF2": [-0.29, 1.06, 1.6, 3.6, 4.9], "r²SCAN+rVV10": [-0.38, 1.1, 1.3, 3.3, 4.7], "optB88-vdW": [-0.23, 1.04, 1.9, 3.8, 5.2], "RPBE": [-0.02, 1.24, -0.3, 2.0, 3.6], "bonds_at_the_saddle": "Ni–C 2.95 Å", "log10_prefactor": 12.9}, {"step": "cyclo[CCHCHCHCH]* → cyclo[CCCHCHCH]* + H*", "times": "3", "rev-vdW-DF2": [-0.51, 0.87, 5.7, 7.0, 7.9], "r²SCAN+rVV10": [-0.6, 0.93, 5.0, 6.5, 7.5], "optB88-vdW": [-0.53, 0.92, 5.1, 6.6, 7.6], "RPBE": [-0.54, 0.88, 5.5, 6.8, 7.8], "bonds_at_the_saddle": "C–H 1.49 Å", "log10_prefactor": 14.6}, {"step": "(Cp)* + H* → CpH*", "times": "3", "rev-vdW-DF2": [0.35, 1.22, 0.4, 2.6, 4.1], "r²SCAN+rVV10": [0.45, 1.38, -1.3, 1.2, 3.0], "optB88-vdW": [0.37, 1.24, 0.2, 2.4, 4.0], "RPBE": [0.32, 1.19, 0.7, 2.9, 4.4], "bonds_at_the_saddle": "C–H 1.46 Å", "log10_prefactor": 13.3}, {"step": "CpH* → CpH(g)", "times": "3", "rev-vdW-DF2": [1.98, 1.98, -1.5, 2.1, 4.6], "r²SCAN+rVV10": [2.3, 2.3, -4.9, -0.7, 2.2], "optB88-vdW": [1.89, 1.89, -0.5, 2.9, 5.2], "RPBE": [0.78, 0.78, 11.3, 12.7, 13.1], "log10_prefactor": 19.5}, {"step": "2 H* → H2*", "times": "3/2", "rev-vdW-DF2": [1.15, 1.33, -0.4, 2.0, 3.7], "r²SCAN+rVV10": [1.43, 1.52, -2.3, 0.4, 2.3], "optB88-vdW": [1.15, 1.39, -1.0, 1.5, 3.2], "RPBE": [1.08, 1.35, -0.6, 1.8, 3.5], "bonds_at_the_saddle": "H–H 0.88 Å", "log10_prefactor": 13.7}, {"step": "H2* → H2(g)", "times": "3/2", "rev-vdW-DF2": [0.07, 0.07, 10.9, 10.9, 10.8], "r²SCAN+rVV10": [0.06, 0.06, 11.0, 11.0, 10.9], "optB88-vdW": [0.08, 0.08, 10.7, 10.7, 10.7], "RPBE": [-0.02, 0.0, 11.8, 11.6, 11.4], "log10_prefactor": 11.5}, {"step": "Ni* → Ni(s)", "times": "3", "reaction_energy_eV": {"rev-vdW-DF2": 0.51, "r²SCAN+rVV10": 0.51, "optB88-vdW": 0.49, "RPBE": 0.59}}, {"step": "Ni(s) + Si* → NiSi(s)", "times": "3", "reaction_energy_eV": {"rev-vdW-DF2": -0.52, "r²SCAN+rVV10": -0.36, "optB88-vdW": -0.51, "RPBE": -0.45}}, {"step": "3 NiSi(s) → Ni3Si2(s) + Si*", "reaction_energy_eV": {"rev-vdW-DF2": -0.04, "r²SCAN+rVV10": -0.26, "optB88-vdW": 0.04, "RPBE": -0.13}}]}, {"dose": "SiCl4", "sum": "2 SiCl4(g) → 8 Cl* + 2 Si*", "steps": [{"step": "SiCl4(g) → SiCl4*", "times": "2", "rev-vdW-DF2": [-0.41, 0.0, 4.8, 4.8, 4.7], "r²SCAN+rVV10": [-0.44, 0.0, 4.8, 4.8, 4.7], "optB88-vdW": [-0.52, 0.0, 4.8, 4.8, 4.7], "RPBE": [0.24, 0.24, -1.1, -0.4, 0.2]}, {"step": "SiCl4* → SiCl3* + Cl*", "times": "2", "rev-vdW-DF2": [-1.53, 0.52, 6.9, 7.8, 8.5], "r²SCAN+rVV10": [-1.67, 0.6, 6.0, 7.1, 7.9], "optB88-vdW": [-1.53, 0.55, 6.6, 7.6, 8.3], "RPBE": [-1.28, 0.81, 3.9, 5.3, 6.4], "bonds_at_the_saddle": "Si–Cl 2.13 Å", "log10_prefactor": 12.4}, {"step": "SiCl3* → SiCl2* + Cl*", "times": "2", "rev-vdW-DF2": [-0.62, 0.15, 11.2, 11.5, 11.7], "r²SCAN+rVV10": [-0.7, 0.17, 11.0, 11.3, 11.5], "optB88-vdW": [-0.57, 0.21, 10.6, 10.9, 11.2], "RPBE": [-0.58, 0.31, 9.5, 10.1, 10.5], "bonds_at_the_saddle": "Si–Cl 2.98 Å", "log10_prefactor": 12.8}, {"step": "SiCl2* → SiCl* + Cl*", "times": "2", "rev-vdW-DF2": [-0.84, 0.35, 8.6, 9.2, 9.7], "r²SCAN+rVV10": [-1.06, 0.34, 8.7, 9.3, 9.8], "optB88-vdW": [-0.74, 0.46, 7.4, 8.3, 8.9], "RPBE": [-0.78, 0.54, 6.5, 7.6, 8.2], "bonds_at_the_saddle": "Cl–Si 2.42 Å", "log10_prefactor": 12.3}, {"step": "SiCl* → Cl* + Si*", "times": "2", "rev-vdW-DF2": [-0.37, 0.65, 5.4, 6.6, 7.4], "r²SCAN+rVV10": [-0.43, 0.63, 5.6, 6.8, 7.6], "optB88-vdW": [-0.37, 0.72, 4.6, 5.9, 6.9], "RPBE": [-0.32, 0.76, 4.2, 5.6, 6.6], "bonds_at_the_saddle": "Si–Cl 2.78 Å", "log10_prefactor": 12.3}]}, {"dose": "H2", "sum": "3 cyclo[CCCHCHCH]* + 17/2 H2(g) + 8 Cl* → 3 CpH(g) + 8 HCl(g)", "steps": [{"step": "H2(g) → H2*", "times": "17/2", "rev-vdW-DF2": [-0.07, 0.0, 5.8, 5.7, 5.7], "r²SCAN+rVV10": [-0.06, 0.0, 5.8, 5.7, 5.7], "optB88-vdW": [-0.08, 0.0, 5.8, 5.7, 5.7], "RPBE": [0.02, 0.02, 5.8, 5.7, 5.7]}, {"step": "H2* → 2 H*", "times": "17/2", "rev-vdW-DF2": [-1.15, 0.18, 7.8, 8.0, 8.2], "r²SCAN+rVV10": [-1.43, 0.09, 8.8, 8.9, 8.9], "optB88-vdW": [-1.15, 0.25, 7.1, 7.5, 7.7], "RPBE": [-1.08, 0.28, 6.8, 7.2, 7.5], "bonds_at_the_saddle": "H–H 0.88 Å", "log10_prefactor": 9.6}, {"step": "cyclo[CCCHCHCH]* + H* → cyclo[CCHCHCHCH]*", "times": "3", "rev-vdW-DF2": [0.51, 1.38, -1.1, 1.3, 3.0], "r²SCAN+rVV10": [0.6, 1.52, -2.6, 0.1, 2.0], "optB88-vdW": [0.53, 1.45, -1.9, 0.7, 2.5], "RPBE": [0.54, 1.43, -1.6, 0.9, 2.7], "bonds_at_the_saddle": "C–H 1.49 Å", "log10_prefactor": 13.4}, {"step": "cyclo[CCHCHCHCH]* + H* → (Cp)*", "times": "3", "rev-vdW-DF2": [-0.35, 1.29, -0.7, 1.6, 3.2], "r²SCAN+rVV10": [-0.31, 1.37, -1.5, 0.9, 2.6], "optB88-vdW": [-0.28, 1.37, -1.6, 0.9, 2.6], "RPBE": [-0.14, 1.64, -4.4, -1.5, 0.6], "bonds_at_the_saddle": "C–H 1.87 Å", "log10_prefactor": 13.0}, {"step": "(Cp)* + H* → CpH*", "times": "3", "values": "as above"}, {"step": "CpH* → CpH(g)", "times": "3", "values": "as above"}, {"step": "Cl* + H* → HCl*", "times": "8", "rev-vdW-DF2": [1.89, 1.94, -7.1, -3.6, -1.1], "r²SCAN+rVV10": [2.16, 2.17, -9.5, -5.6, -2.8], "optB88-vdW": [1.92, 2.02, -7.9, -4.3, -1.7], "RPBE": [1.82, 1.96, -7.3, -3.7, -1.2], "bonds_at_the_saddle": "Cl–H 1.40 Å", "log10_prefactor": 13.5}, {"step": "HCl* → HCl(g)", "times": "8", "rev-vdW-DF2": [0.28, 0.28, 11.5, 11.9, 12.1], "r²SCAN+rVV10": [0.29, 0.29, 11.3, 11.7, 12.0], "optB88-vdW": [0.31, 0.31, 11.2, 11.6, 11.9], "RPBE": [-0.04, 0.0, 13.0, 13.1, 13.1], "log10_prefactor": 14.3}]}]}, "competing_reactions": {"fastest_steps_of_each_reactant_and_ligand": {"NiCp2*": [{"step": "NiCp2* → Ni(cyclo[CCHCHCHCH])(Cp)* + H*", "values": "as above"}, {"step": "NiCp2* → NiCp2(g)", "rev-vdW-DF2": [1.91, 1.91, -0.8, 2.6, 5.0], "r²SCAN+rVV10": [1.77, 1.77, 0.7, 3.8, 6.0], "optB88-vdW": [1.91, 1.91, -0.8, 2.6, 5.0], "RPBE": [0.67, 0.67, 12.4, 13.1, 13.1], "log10_prefactor": 19.4}, {"step": "NiCp2* → Ni(Cp)* + (Cp)*", "rev-vdW-DF2": [-2.66, 1.35, -0.8, 1.7, 3.4], "r²SCAN+rVV10": [-2.93, 1.48, -2.2, 0.5, 2.4], "optB88-vdW": [-2.57, 1.35, -0.7, 1.7, 3.4], "RPBE": [-1.98, 1.57, -3.1, -0.3, 1.7], "bonds_at_the_saddle": "Ni–C 2.01 Å", "log10_prefactor": 13.5}], "SiCl4*": [{"step": "SiCl4* → SiCl4(g)", "rev-vdW-DF2": [0.41, 0.41, 12.0, 12.5, 12.9], "r²SCAN+rVV10": [0.44, 0.44, 11.7, 12.3, 12.7], "optB88-vdW": [0.52, 0.52, 10.8, 11.5, 12.0], "RPBE": [-0.24, 0.0, 13.0, 13.1, 13.1], "log10_prefactor": 16.1}, {"step": "SiCl4* → SiCl3* + Cl*", "values": "as above"}], "H2*": [{"step": "H2* → H2(g)", "values": "as above"}, {"step": "H2* → 2 H*", "values": "as above"}], "(Cp)*": [{"step": "(Cp)* → cyclo[CCHCHCHCH]* + H*", "rev-vdW-DF2": [0.35, 1.64, -2.6, 0.2, 2.2], "r²SCAN+rVV10": [0.31, 1.68, -3.1, -0.1, 1.9], "optB88-vdW": [0.28, 1.65, -2.8, 0.1, 2.1], "RPBE": [0.14, 1.78, -4.1, -1.0, 1.1], "bonds_at_the_saddle": "C–H 1.87 Å", "log10_prefactor": 14.6}, {"step": "(Cp)* → CHCHCHCHCH*", "rev-vdW-DF2": [0.45, 1.62, -3.4, -0.5, 1.6], "r²SCAN+rVV10": [0.36, 1.63, -3.6, -0.6, 1.5], "optB88-vdW": [0.39, 1.65, -3.7, -0.7, 1.4], "RPBE": [0.47, 1.68, -4.0, -1.0, 1.1], "bonds_at_the_saddle": "C–C 2.28 Å", "log10_prefactor": 13.8}]}, "the_precursor_alone": {"about": "One dose and purge of the precursor on the clean face at 400 °C, in rev-vdW-DF2's simulation.", "gases_given_off_less_taken_up_per_nm2": {"NiCp2(g)": -2.2, "H2(g)": 1.7, "CpH(g)": 1.7, "C2H2(g)": 0.086}, "left_on_each_nm2": {"cyclo[CCCHCHCH]*": 2.6, "Si*": 2.6, "Ni*": 1.4, "CHCHCH*": 0.075}, "one_of_its_routes": "NiCp2(g) → Ni* + CpH(g) + cyclo[CCCHCHCH]* + 1/2 H2(g)", "steps": [{"step": "NiCp2(g) → NiCp2*", "values": "as above"}, {"step": "NiCp2* → Ni(cyclo[CCHCHCHCH])(Cp)* + H*", "values": "as above"}, {"step": "Ni(cyclo[CCHCHCHCH])(Cp)* → Ni(Cp)* + cyclo[CCHCHCHCH]*", "values": "as above"}, {"step": "Ni(Cp)* → Ni* + (Cp)*", "values": "as above"}, {"step": "cyclo[CCHCHCHCH]* → cyclo[CCCHCHCH]* + H*", "values": "as above"}, {"step": "(Cp)* + H* → CpH*", "values": "as above"}, {"step": "CpH* → CpH(g)", "values": "as above"}, {"step": "2 H* → H2*", "times": "1/2", "values": "as above"}, {"step": "H2* → H2(g)", "times": "1/2", "values": "as above"}]}, "by_thermodynamics": {"about": "Each reactant's most favourable overall reaction by itself or with the film, whatever its rate, among the calculated solids and this network's gases, by rev-vdW-DF2's free energy at 300 °C.", "NiCp2": {"reaction": "21 NiSi(s) + NiCp2(g) → 11 Ni2Si(s) + 10 SiC(s) + 5 H2(g)", "electronic energy, and free energy at 200, 300 and 400 °C with each gas at 1 bar, in eV": {"rev-vdW-DF2": [-5.18, -7.86, -8.22, -8.56], "r²SCAN+rVV10": [-6.18, -8.87, -9.23, -9.57], "optB88-vdW": [-5.91, -8.59, -8.95, -9.29], "RPBE": [-2.12, -4.8, -5.16, -5.5]}, "agreement": "The functionals agree on the sign at 300 °C, where they differ by up to 4.07 eV, or 52% of its mean size."}, "SiCl4": "none", "H2": "none"}, "decomposition_in_the_gas": {"method": "Single points in Gaussian bases in our DFT code, on PBE0-D3(BJ) structures, for the single steps that a search with the learned potential OrbMol-v2 found likeliest. Saddles have transition-state theory's rates, and bonds that break without one a ceiling, from rejoining at every collision. The rates are for 10 Pa of the vapour in 100 Pa of N2, and are forward ones alone, so less is lost where the products rejoin. Surfaces, chains and routes of several steps aren't counted, and can be far faster. Against 5 measured rates of silanes' and aluminium alkyls' eliminations at high pressure, the rates were off by a mean factor of 18.1 in ωB97M-V, 19.8 in PBE0-D3(BJ) and 86.0 in r²SCAN-D4. As free-energy barriers, in ωB97M-V, 8 differences between them of over 0.2 eV (0.68 on average) were 29% off, and 100% had the right sign. So ωB97M-V missed our pass mark (tenfold, with differences under 50% off and 85% right in sign). No transition metal's rate was checked, nor the slowing at low pressure. These rates aren't in the simulation.", "NiCp2": {"fastest_at_400_°C": "NiCp2 → NiCp + Cp", "doubts": ["Some of these results are doubtful; see the notes after them."], "log10 of a ceiling on the calculated channels' forward rate per second at 200, 300 and 400 °C": {"ωB97M-V": [-16.3, -10.0, -5.5], "PBE0-D3(BJ)": [-17.3, -10.8, -6.2], "r²SCAN-D4": [-20.6, -13.5, -8.5], "ωB97M(2)": [-19.8, -12.8, -7.9], "CCSD(T)": [-20.6, -13.5, -8.5]}, "notes_on_the_results": {"doubts": ["ωB97M-V's energy of NiCp2 → NiCp + Cp is 38 kJ/mol below CCSD(T)'s 390 (both electronic), so the main value is unsure."]}}, "SiCl4": {"fastest_at_400_°C": "SiCl4 → SiCl3 + Cl", "log10 of a ceiling on the calculated channels' forward rate per second at 200, 300 and 400 °C": {"ωB97M-V": [-33.7, -25.2, -19.3], "PBE0-D3(BJ)": [-31.8, -23.6, -18.0], "r²SCAN-D4": [-31.6, -23.5, -17.9], "ωB97M(2)": [-33.3, -24.9, -19.1], "CCSD(T)": [-32.7, -24.4, -18.6]}}, "H2": {"fastest_at_400_°C": "H2 → 2 H", "log10 of a ceiling on the calculated channels' forward rate per second at 200, 300 and 400 °C": {"ωB97M-V": [-39.8, -31.6, -25.8], "PBE0-D3(BJ)": [-38.0, -30.1, -24.5], "r²SCAN-D4": [-39.4, -31.3, -25.6], "ωB97M(2)": [-39.8, -31.6, -25.8], "CCSD(T)": [-40.2, -31.9, -26.1]}}}}, "simulated_growth": {"about": "Simulated every 25 °C. Growth is the metal's atoms a nm² in the last cycle, and counts from 0.15. It's unlimited, as in chemical vapour deposition, if it's over 30 or if a dose of the precursor by itself still deposits over a quarter as much after 200 to 1,900 s of it, on the shared steps, which lack any traps or routes that this cycle's add. That deposit may then still be changing, by tenfold or more. What one reactant deposits otherwise is named at about that share, and etching is a net loss of the metal. Such rates assume an endless supply of gas. Self-limited growth needn't be saturated, since the cycle may clear the residues that stop a reactant by itself. A window is where growth is self-limited, the metal's share of the deposit is within 9 at.% of the film's, the precursor doesn't go on depositing with its residues, and no foreign solid is named. One is named only if it's favoured at the end of every dose (in unlimited growth, of the precursor's), among the elements and the incomplete set of compounds, nearly all binary, that were calculated. The face also has to hold over one atom a nm² of each of its foreign elements, even if only in whole ligands, so a solid may be favoured within a window too. Of several, the one that gains most for each of its atoms is named, though another may be more stable. All four functionals put every checked deposition from a halide, a carbonyl or RuO4 too far uphill, by about half of its enthalpy's mean size, so a lack of growth, or etching, may be false even where they agree.", "doubt": "The precursor's carbon has no sink in the model's main runs, so any that stays shuts the face, and limits the growth by assumption. A lack of deposition by the precursor alone, or a window's upper end, is therefore no sign that it's stable. In the other limit, if its carbon can also become graphite with no barrier, which may be too easy, the precursor alone first goes on depositing at 525 °C in rev-vdW-DF2. Only bare C atoms and chains become graphite, so any other fragments can jam the face, and delay that by over 100 K.", "rev-vdW-DF2": {"outcomes": {"50 to 100 °C": "no growth of NiSi", "125 °C": "no growth of NiSi, with solid SiC favoured", "150 °C": "no growth of NiSi, with solid C favoured", "175 °C": "no growth of NiSi, with solid SiC favoured", "200 to 450 °C": "no growth of NiSi, with solid C favoured", "475 °C": "self-limited growth, with solid C favoured", "500 to 550 °C": "self-limited growth, off the film's composition, with solid C favoured", "575 to 650 °C": "self-limited growth, off the film's composition"}, "°C": [100, 150, 200, 250, 300, 350, 400], "Ni in a cycle": [0, 0, 0, 0, 0, 0.024, 0.052], "Si in a cycle": [0, 0, 0, 0.0052, 0.0092, 0.031, 0.052], "Ni from the precursor alone, with no sink for its carbon": [0, 0, 0, 0, 0, 0, 0], "Ni from the precursor alone, if its residues can form solids, and its carbon graphite, with no barrier": [0, 0, 0, 0, 0, 0, 0], "still_changing_in_the_last_cycle": "375 to 400 °C", "C left in broken ligands by its first dose": [7.5, 24, 26, 24, 18, 14, 13], "at_400_°C_where_the_cycles_give_no_growth": {"left_on_each_nm2": {"Si*": 2.6, "cyclo[CCCHCHCH]*": 2.5, "Ni*": 0.72}, "most_limiting_step": "None was found within a few cycles, but making cyclo[CCHCHCHCH]* + H* → (Cp)* ten times faster both ways helps later. Over the last 20 of 200 more cycles the mean growth is 0.085 with that haste, and 0.05 without. No other step was followed so long."}}, "r²SCAN+rVV10": {"outcomes": {"50 to 150 °C": "no growth of NiSi", "175 to 200 °C": "no growth of NiSi, with solid SiC favoured", "225 to 300 °C": "no growth of NiSi, with solid C favoured", "325 °C": "no growth of NiSi, with solid SiC favoured", "350 to 425 °C": "no growth of NiSi, with solid C favoured", "450 to 525 °C": "self-limited growth, off the film's composition, with solid C favoured", "550 to 650 °C": "self-limited growth, off the film's composition"}, "°C": [100, 150, 200, 250, 300, 350, 400], "Ni in a cycle": [0, 0, 0, 0, 0.0082, 0.023, 0.06], "Si in a cycle": [0, 0, 0, 0, 0, 0.0076, 0.028], "Ni from the precursor alone, with no sink for its carbon": [0.013, 0, 0, 0, 0, 0, 0], "Ni from the precursor alone, if its residues can form solids, and its carbon graphite, with no barrier": [0.013, 0, 0, 0, 0, 0, 0], "still_changing_in_the_last_cycle": "75 and 400 °C", "C left in broken ligands by its first dose": [6.9, 17, 24, 21, 17, 13, 13], "at_400_°C_where_the_cycles_give_no_growth": {"left_on_each_nm2": {"Ni*": 2.6, "cyclo[CCCHCHCH]*": 2.4, "Si*": 2.2, "Cl*": 0.5}, "most_limiting_step": "cyclo[CCHCHCHCH]* + H* → (Cp)*, in the dose and purge of H2. Its barrier on the bare face is 1.37 eV. Made ten times faster both ways, it raises the growth a few cycles later from 0.06 to 0.13, the most of 29 tried that pile up no residue. Over the last 20 of 200 more cycles the mean growth is 0.093 with that haste, and 0.061 without."}}, "optB88-vdW": {"outcomes": {"50 to 125 °C": "no growth of NiSi", "150 to 200 °C": "no growth of NiSi, with solid SiC favoured", "225 to 450 °C": "no growth of NiSi, with solid C favoured", "475 °C": "self-limited growth, with solid C favoured", "500 to 550 °C": "self-limited growth, off the film's composition, with solid C favoured", "575 to 650 °C": "self-limited growth, off the film's composition"}, "°C": [100, 150, 200, 250, 300, 350, 400], "Ni in a cycle": [0, 0, 0, 0, 0, 0.0073, 0.017], "Si in a cycle": [0, 0, 0, 0, 0.0051, 0.008, 0.018], "Ni from the precursor alone, with no sink for its carbon": [0, 0, 0, 0, 0, 0, 0], "Ni from the precursor alone, if its residues can form solids, and its carbon graphite, with no barrier": [0, 0, 0, 0, 0, 0, 0], "still_changing_in_the_last_cycle": "50 and 350 to 375 °C", "C left in broken ligands by its first dose": [8.6, 26, 26, 24, 19, 14, 13], "at_400_°C_where_the_cycles_give_no_growth": {"left_on_each_nm2": {"cyclo[CCCHCHCH]*": 2.6, "Si*": 2.5, "Ni*": 0.19, "Cl*": 0.11}, "most_limiting_step": "CHCHCHCC* → CHCHCH* + C2*, in the dose and purge of H2. Its barrier on the bare face is 1.54 eV. Made ten times faster both ways, it raises the growth a few cycles later from 0.017 to 0.032, the most of 22 tried that pile up no residue. Over the last 20 of 200 more cycles the mean growth is 0.039 with that haste, and 0.017 without."}}, "RPBE": {"outcomes": {"50 to 650 °C": "no growth of NiSi"}, "°C": [100, 150, 200, 250, 300, 350, 400], "Ni in a cycle": [0, 0, 0, 0, 0, 0, 0], "Si in a cycle": [0, 0, 0, 0, 0, 0, 0], "Ni from the precursor alone, with no sink for its carbon": [0, 0, 0, 0, 0, 0, 0], "Ni from the precursor alone, if its residues can form solids, and its carbon graphite, with no barrier": [0, 0, 0, 0, 0, 0, 0], "C left in broken ligands by its first dose": [0, 0, 0, 0, 0, 0, 0], "at_400_°C_where_the_cycles_give_no_growth": {"left_on_each_nm2": {"Si*": 2.6, "Ni*": 2.1}, "most_limiting_step": "NiCp2* → Ni(cyclo[CCHCHCHCH])(Cp)* + H*, in the dose and purge of NiCp2. Its barrier on the bare face is 1.13 eV. Made ten times faster both ways, it raises the growth a few cycles later from 9.5e-05 to 0.00094, the most of 20 tried that pile up no residue. Over the last 20 of 200 more cycles the mean growth is 0.00022 with that haste, and 9.2e-05 without."}}, "rev-vdW-DF2, if every adsorbate crowds every other": {"50 to 125 °C": "no growth of NiSi", "150 to 175 °C": "no growth of NiSi, with solid SiC favoured", "200 to 500 °C": "no growth of NiSi, with solid C favoured", "525 to 575 °C": "self-limited growth, off the film's composition, with solid C favoured", "600 °C": "self-limited growth, off the film's composition", "625 to 650 °C": "self-limited growth, off the film's composition; the precursor by itself deposits more if its residues can form Ni3C (which is unstable to its elements at 300 °C, and so stands for an impure film)"}, "rev-vdW-DF2, if a metal atom can join or leave the film with one halogen, as at a kink": {"50 to 100 °C": "no growth of NiSi", "125 °C": "no growth of NiSi, with solid SiC favoured", "150 °C": "no growth of NiSi, with solid C favoured", "175 °C": "no growth of NiSi, with solid SiC favoured", "200 to 450 °C": "no growth of NiSi, with solid C favoured", "475 °C": "self-limited growth, with solid C favoured", "500 to 550 °C": "self-limited growth, off the film's composition, with solid C favoured", "575 to 650 °C": "self-limited growth, off the film's composition"}}, "one_simulated_cycle": {"about": "Cycle 100 of rev-vdW-DF2's simulation at 475 °C, on each nm². Only the largest amounts are given.", "doses": [{"dose": "NiCp2", "gases_given_off_less_taken_up": {"H2(g)": 0.33, "NiCp2(g)": -0.24, "CpH(g)": 0.076, "C2H2(g)": 0.027}, "left_after_its_purge": {"Si*": 2.6, "cyclo[CCCHCHCH]*": 2.5, "Ni*": 1.5, "C2*": 0.15}, "change_in_solids": {"NiSi(s)": -0.25, "Ni2Si(s)": 0.18, "Ni3Si2(s)": 0.033}}, {"dose": "SiCl4", "gases_given_off_less_taken_up": {"SiCl4(g)": -0.2, "SiCl2(g)": 0.023}, "left_after_its_purge": {"cyclo[CCCHCHCH]*": 2.5, "Si*": 2.1, "Ni*": 1.4, "Cl*": 0.71, "C2*": 0.15}, "change_in_solids": {"NiSi(s)": 1.4, "Ni2Si(s)": -0.55, "Ni3Si2(s)": -0.086}}, {"dose": "H2", "gases_given_off_less_taken_up": {"H2(g)": -1.4, "HCl(g)": 0.73, "C2H4(g)": 0.62, "CpH(g)": 0.12, "C2H2(g)": 0.081}, "left_after_its_purge": {"Si*": 2.6, "cyclo[CCCHCHCH]*": 2.1, "Ni*": 1.5, "C2*": 0.17, "C*": 0.098}, "change_in_solids": {"NiSi(s)": -1.1, "Ni2Si(s)": 0.41, "Ni3Si2(s)": 0.084}}]}, "simulated_window_up_to_400_°C": {"rev-vdW-DF2": "none", "r²SCAN+rVV10": "none", "optB88-vdW": "none", "RPBE": "none", "agreement": "No functional has one.", "rev-vdW-DF2, if every adsorbate crowds every other": "none", "rev-vdW-DF2, if a metal atom can join or leave the film with one halogen, as at a kink": "none"}}